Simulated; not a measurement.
{"formula": "GaZr2(PO4)3", "space_group": "R-3c", "property": "refractive index and optical absorption", "method": {"name": "r²SCAN by independent particles, moved to HSE06's gap, without excitons, local fields, phonons or spin–orbit coupling", "program": "dft", "known_error": "In our tests on 54 crystals with direct gaps over 1.2 eV, it missed the refractive index measured below the gap by 3% on average, while Abbe numbers were about a quarter too high, and absorption near the edge was often only half the measured."}, "notes": ["Coordinates of k are in the reciprocal axes of the conventional cell.", "The remaining notes are on the crystal's structure and ground state.", "The gap in r²SCAN is typically 20 to 30% too narrow, by our tests."], "values": {"refractive_index_at_long_wavelengths": 1.74, "electronic_permittivity": 3.03, "refractive_index_at_589_nm": 1.77, "refractive_index_at_589_nm_by_polarisation": {"across c": 1.76, "along c": 1.8}, "birefringence_at_long_wavelengths": 0.038, "birefringence_at_589_nm": 0.04, "abbe_number": 37, "onset_of_direct_absorption_at_1_per_μm_eV": 5.77, "onset_above_band_gap_eV": 0.03, "onset_of_direct_absorption_at_10_per_μm_eV": 5.86, "direct_absorption_at_589_nm_per_μm": 0, "efficiency_of_an_ideal_solar_cell_0.5_μm_thick_by_direct_absorption_percent": 0.0}, "structure": {"cell": {"a": 8.8, "c": 23.79}, "sites": [["Ga", "6b", 0, 0, 0], ["Zr", "12c", 0, 0, 0.1486], ["P", "18e", 0.2879, 0, 0.25], ["O", "36f", 0.0255, 0.1977, 0.906], ["O", "36f", 0.0357, 0.2077, 0.1981]], "relaxed_in": "r²SCAN", "starting_structure": "a calculated one from the Materials Project"}, "ground_state": {"method": "r²SCAN", "program": "dft", "energy_above_hull_meV_per_atom": 44, "magnetic_order": "none"}, "notes_on_the_results": {"notes": ["Every transition is moved up by 0.86 eV, which makes the least direct gap 5.74 eV, as in HSE06. That is also its band gap.", "The transition across r²SCAN's least direct gap, at a point near k = (0.17, 0, 0.52), is weak: its Kane energy 2|p|²/m is 0.03 eV, as a mean over polarisations (0.02 across c and 0.05 along c). That is summed over the 2 transitions within about 0.03 eV of the lowest. The first transition at that point whose mean Kane energy is 1 eV or more lies 0.48 eV higher.", "The polarisations' onsets lie close together: their spread, from where one reaches 1 per μm to where all do, is 0.01 eV.", "Up to 13 eV, the mean ε₂, smoothed, has peaks of 5.4 at 6.7 eV, 4.7 at 7.8 eV and 2.9 at 12.0 eV.", "The onsets share the error of HSE06's gap. In our tests on crystals other than halides to which it gave 4 to 6 eV, HSE06 missed 14 measured band gaps by 0.4 eV on average, nearly always too narrow, and 28 edges of absorption by as much, either way."]}, "run_times": {"this_property": ["HSE06 single point with band energies (36 atoms, 16 k-points, bands at 2 k-points): 44 s on 16 vCPUs (AMD EPYC).", "r²SCAN single point with independent-particle optics, 2 runs (36 atoms, 50 k-points): 40 s (1 k-point for the optics, 90 empty bands) and 13 min (132 empty bands) on 4 vCPUs (AMD EPYC).", "Together these used 68 vCPU-minutes."]}}